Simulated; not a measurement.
{"formula": "TiAs2O7", "space_group": "C2/c", "property": "point defect", "of": {"defect": "Ti on As's site"}, "method": {"name": "HSE06 supercell at one k-point, with the atoms held where r²SCAN left them after a search in PBEsol, and corrected for its size", "program": "VASP 6.6.1, with our DFT code for the band gap and the permittivities, and pydefect 0.10.1 for the correction", "known_error": "This sort of defect wasn't checked systematically, but donors' levels deeper than 0.1 eV were 0.3 eV from measured ones on average, and anion vacancies' 0.5 eV."}, "notes": ["Charges from +3 to −1 were calculated, in a supercell of 80 atoms whose images lie 10.3 Å apart. There, at one mean-value k-point, away from Γ, VASP relaxed 16 defect structures with PBEsol, and then, with r²SCAN, the best at each charge that the defect held. A relaxation stops, often at its first step in the second functional, once it is predicted to gain under 4 meV more in the first or 8 meV in the second, and that gain is counted. One that runs out of steps may have up to 50 meV left. The size correction (after Kumagai and Oba) uses a static permittivity of 14 to 21 by axis.", "VASP then ran HSE06 on five of the defect's structures and on the perfect cell, with the atoms held. Those are the states that were stable in r²SCAN or might become so, with any other spin that lay lowest in PBEsol but that neither of the two could hold, and the hybrid hasn't tested any other charge. The valence-band top is the perfect cell's highest level, moved by r²SCAN's step from its k-point to the true top, and the gap of 4.6 eV is HSE06's by our DFT code.", "The remaining notes are on the crystal's structure and ground state.", "In a wide-gap oxide of Ti, V, Nb, Ta, Mo or W, the gap in r²SCAN is typically 0 to 15% below the measured edge of absorption, by our tests."], "caution": "Some of these results are doubtful; see the notes after them.", "values": {"stable_charges": null, "transition_levels": null}, "structure": {"cell": {"a": 6.903, "b": 7.973, "c": 9.459, "beta": 103.96}, "sites": [["Ti", "4a", 0, 0, 0], ["As", "8f", 0.1945, 0.3664, 0.1988], ["O", "4e", 0, 0.4716, 0.25], ["O", "8f", 0.1059, 0.1817, 0.13], ["O", "8f", 0.1296, 0.1607, 0.6466], ["O", "8f", 0.2408, 0.0086, 0.9228]], "relaxed_in": "r²SCAN", "starting_structure": "a measured one from the Crystallography Open Database"}, "ground_state": {"method": "r²SCAN", "program": "our DFT code", "energy_above_hull_meV_per_atom": 0, "magnetic_order": "none"}, "notes_on_the_results": {"notes": ["Its levels in HSE06 aren't settled, since not every run finished soundly.", "Counting from the valence-band top, the study from r²SCAN's energies, in the same gap, has (+2/−1) at 1.44 eV. Not all of that study's levels are settled.", "These further numbers aren't settled. By HSE06's own states, at +2, +1, 0 and −1, (+2/−1) lies 1.55 eV above the valence-band top.", "Another form of this crystal is 5 meV per atom lower, so this one may be unstable to a distortion that this supercell can't hold."]}, "run_times": {"this_property": ["Our DFT code, r²SCAN single point (20 atoms, 45 k-points): 10 s on 4 vCPUs (AMD EPYC).", "Our DFT code, HSE06 single point with band energies (20 atoms, 30 k-points, bands at 3 k-points): 74 s on 16 vCPUs (AMD EPYC).", "Our DFT code, r²SCAN single point with band energies (20 atoms, 75 k-points, bands at 4 k-points): 29 s on 4 vCPUs (AMD EPYC).", "Our DFT code, r²SCAN DFPT Γ-point phonons, permittivity and Born charges with their ground state (20 atoms, 45 k-points, further k-points of its own for the field's response): 58 s on 16 vCPUs (AMD EPYC).", "pydefect, finite-size charge corrections, 20 runs: 2 to 4 s each on 4 vCPUs (AMD EPYC), summing to 53 s.", "Its runs, timed or not, include those on the perfect crystal, and the semilocal search for the defect's structures."]}}